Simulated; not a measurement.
{"formula": "Nb4CoP", "space_group": "P4/mcc", "property": "optical response and colour of a metal", "method": {"name": "r²SCAN", "program": "dft", "known_error": "In our tests on 21 metals, its reflectance near 633 nm missed the measured one by 4 percentage points in the median, but by 19 to 28 in copper, TiN and AuAl₂, and in an earlier test by 38 in VN."}, "notes": ["The spectrum is that of independent particles, without local fields or spin–orbit coupling. The free electrons' damping isn't calculated, but taken as 0.1 eV. The transitions between bands are smeared by 0.1 eV, and their lifetimes, which would smooth peaks and dips, are left out.", "A reflectance is a flat surface's at normal incidence, and the colour is that of its mirror reflection in daylight. They and ε are means over polarisations. The film is free-standing and has that mean ε, and the sunlight is AM1.5G. The sphere is far smaller than the wavelength, and a value for a range is a mean over photon energy. The dip is the lowest clear local minimum from 390 to 750 nm, and its place is only rough.", "The lowest plasmon is taken as the first energy at which ε₁ rises through zero with an ε₂ under 2, or under 5 if that zero is sharp. The strongest peak of energy loss can lie far higher. Over 8 eV ε₁ often grazes zero, so the plasmon can be many eV wide, and another zero could have counted. Its energy hasn't been tested against measurement.", "The remaining notes are on the crystal's structure and ground state.", "r²SCAN puts the magnetic metals Cr, Fe and Co too low in energy beside many of their compounds, so one that has been made can seem unstable, most of all where that element is among its competing phases."], "structure": {"cell": {"a": 6.122, "c": 4.998}, "sites": [["Nb", "8m", 0.1576, 0.3339, 0], ["Co", "2a", 0, 0, 0.25], ["P", "2c", 0.5, 0.5, 0.25]], "relaxed_in": "r²SCAN", "starting_structure": "a measured one from the Crystallography Open Database"}, "values": {"unscreened_plasma_energy_of_free_electrons_eV": 2.45, "least_unscreened_plasma_energy_over_polarisations_eV": 2.29, "polarisation_of_plasmon_and_onset": "along c", "lowest_plasmon_eV": 20.38, "interband_onset_eV": null, "reflectance_percent": {"450 nm": 57, "550 nm": 61, "633 nm": 60, "650 nm": 61}, "permittivity_at_633_nm": {"ε1": 6.1, "ε2": 35}, "dip_in_reflectance": {"wavelength_nm": 400, "reflectance_percent": 53}, "interband_ε2": {"0.5 eV": 87, "0.75 eV": 54, "1 eV": 44, "1.25 eV": 37, "1.5 eV": 39, "2 eV": 35, "3 eV": 20, "5 eV": 12}, "colour_CIELAB": {"L*": 82, "a*": -2, "b*": 3, "C*": 4}, "sunlight_absorbed_by_an_opaque_piece_percent": 39, "daylight_through_a_10_nm_film_percent": 12, "width_of_hyperbolic_range_eV": 0.0, "absorption_of_a_small_sphere_in_water_um2_per_um3": {"400 to 700 nm": 9.9, "700 to 1350 nm": 3.2}, "mean_interband_ε2_from_800_to_2500_nm": 48}, "ground_state": {"method": "r²SCAN", "program": "dft", "energy_above_hull_meV_per_atom": 74, "magnetic_order": "none"}, "notes_on_the_results": {"notes": ["The free electrons' plasma energy is 2.45 eV (2.3 across c and 2.7 along c). The plasmon is given for light polarised along c, where the crystal conducts best. That polarisation's ε₁ first rises through zero at 0.71 eV, but with an ε₂ of 51 that is too damped to count as a plasmon. The lowest zero that is sharp, or has little loss, is the plasmon at 20.38 eV.", "For light polarised along c, the ε₂ of the transitions between bands is already over 1 at 0.3 eV, the lowest energy that is looked at, so no onset is given. A clear window, in which it stays under 1 just above the plasmon, is looked for only where the plasmon lies under 5 eV.", "At 633 nm, depending on the polarisation, it reflects 60% across c and 62% along c, a contrast of 2 points.", "The absorption of a small sphere of it in water has no strong, clear peak between 0.5 and 5 eV, but rises to 43 μm² per μm³ by 5 eV. The sphere's plasmon needs ε₁ near −3.5 and a small ε₂.", "From 2.83 eV to 3.04 eV, ε₁ is negative for one polarisation and positive for another, and that is the widest of several such stretches. But to count as hyperbolic it has to be larger in size than ε₂ in both, and no such range is 0.05 eV wide. Within that stretch it comes nearest at 2.98 eV, where ε is 0.78 + 20i across c and −0.79 + 19i along c."]}, "run_times": {"this_property": ["r²SCAN single point with independent-particle optics (12 atoms, 300 k-points, 107 empty bands): 30 min on 4 vCPUs (AMD EPYC)."]}}